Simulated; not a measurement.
{"formula": "SrSnGe", "space_group": "P6_3/mmc", "property": "electric field gradients and quadrupole couplings", "method": {"name": "r²SCAN", "program": "dft", "known_error": "In our tests on 74 crystals, 83 quadrupole couplings of various elements lay typically 10% from the measured ones, and within 25% four times in five, though small ones can be far off."}, "notes": ["The gradients are for atoms at rest. Vzz is the tensor's principal value of largest size. A coupling is the size of eQVzz/h, for the isotope's tabulated quadrupole moment Q (Stone, IAEA, INDC(NDS)-0833, 2021). A site's number counts its element's sites in the structure's order.", "Spin–orbit coupling is left out, which can move the gradients at and beside Sn. In our tests it moved some heavy elements' by next to nothing, and Bi's in Bi₂Se₃ by over half."], "caution": "Some of these results are doubtful; see the notes after them.", "values": {"sites": {"Sr1": {"Vzz_1e21_V_per_m2": 1.92, "asymmetry": 0.0, "isotope": "87Sr", "quadrupole_coupling_size_MHz": 14.2, "highest_NQR_line_MHz": 2.36}, "Sr2": {"Vzz_1e21_V_per_m2": -0.69, "asymmetry": 0.0, "isotope": "87Sr", "quadrupole_coupling_size_MHz": 5.12, "highest_NQR_line_MHz": 0.854}, "Sn": {"Vzz_1e21_V_per_m2": -10.2, "asymmetry": 0.0}, "Ge": {"Vzz_1e21_V_per_m2": -3.23, "asymmetry": 0.0, "Vzz_axis": "along c", "isotope": "73Ge", "quadrupole_coupling_size_MHz": 15.3, "highest_NQR_line_MHz": 2.55}}}, "structure": {"cell": {"a": 4.331, "c": 21.753}, "sites": [["Sr", "2a", 0, 0, 0], ["Sr", "2b", 0, 0, 0.25], ["Sn", "4f", "1/3", "2/3", 0.1432], ["Ge", "4f", "1/3", "2/3", 0.5914]], "relaxed_in": "r²SCAN", "starting_structure": "a calculated one from the Alexandria database"}, "ground_state": {"method": "r²SCAN", "program": "dft", "energy_above_hull_meV_per_atom": 49, "magnetic_order": "none"}, "notes_on_the_results": {"notes": ["By Löwdin's projections, Ge's p orbital along the axis of Vzz holds 1.05 electrons, and the two across it 0.93 each on average. These counts move charge from anions to cations, so they compare only between sites with like neighbours, and to about 0.03 electron. In our tests an imbalance of under 0.2 electron followed the gradient poorly.", "At Sr1, Sr2 and Sn, a coarser mesh of k-points may change the gradient by up to a quarter, or by 0.04 × 10²¹ V/m² where it is small.", "The remaining notes are on the crystal's structure and ground state.", "Another structure of this formula, one built by analogy with a form of BaSnGe, in space group P3m1, lies 45 meV per atom below the crystal."]}, "run_times": {"this_property": ["r²SCAN single point with electric field gradients (12 atoms, 675 k-points): 9 s on 16 vCPUs (AMD EPYC).", "r²SCAN single point with electric field gradients (12 atoms, 432 k-points): 31 s on 4 vCPUs (Intel Xeon).", "r²SCAN single point (12 atoms, 432 k-points): 46 s on 4 vCPUs (Intel Xeon).", "Together these used 7.5 vCPU-minutes."]}}